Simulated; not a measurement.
{"formula": "CaCoTe2O8", "space_group": "Cmmm", "property": "relaxed structure and formation energy", "method": {"name": "r²SCAN+U (U = 2.3 eV on Co)", "program": "our DFT code", "known_error": "On oxides and halides with a U in our tests, it missed measured formation enthalpies by 0.03 eV per atom and volumes by 1% on average. Its competing phases and elements may have used one too. Put on one zero, their energies agreed within 0.13 meV per atom in nine of ten, but about one magnetic run in fifty ended in another state."}, "notes": ["A learned potential took the relaxation's first steps, and DFT finished it. No distortion of lower symmetry was looked for, except any that an order of spins or orbitals brings, so the crystal may be unstable against one.", "The values with spin–orbit coupling rest on a further run, with no atom moved and the spins started along c. All the others leave it out. In our tests on six compounds, our DFT code and VASP differed by 0.01 eV per atom on average in the coupling's effect on the formation energy.", "The hull is built from a list of measured and predicted phases of these elements, in the same method. Most of those were relaxed by a learned potential and then loosely by DFT, which in a few left the potential's cell as it was.", "The energies of the metals with a U, and of O₂, F₂ and Cl₂, each have a shift that is fitted to measured formation enthalpies.", "A label such as O1 counts that element's sites, in the structure's order.", "The formation energy is relative to fcc Ca, Co's fitted energy, trigonal Te and O₂'s fitted energy.", "Our list of phases has no other structure of this formula, so none was compared.", "Its gap is called direct or indirect in the zone of the magnetic cell, which is twice as large as the crystal's primitive cell and folds its bands.", "In our tests on oxides, the gap in r²SCAN with a U missed measured ones by 0.5 eV on average, and was about as often too wide as too narrow.", "r²SCAN+U can choose the wrong magnetic order, or give one to a crystal that really has none."], "caution": "Some of these results are doubtful; see the notes after them.", "values": {"formation_energy_eV_per_atom": -1.551, "energy_above_hull_meV_per_atom": 109, "band_gap_eV": 1.23, "gap_is_direct": false, "least_direct_gap_eV": 1.56, "density_g_per_cm3": 5.44, "volume_Å3_per_atom": 12.27, "magnetic_order": "antiferromagnetic", "kind_of_order_is_decided_in_this_method": true, "net_moment_μB_per_formula_unit": 0.0, "formation_energy_with_spin_orbit_eV_per_atom": -1.539, "band_gap_with_spin_orbit_eV": 1.24, "dimensions_of_bonding": 3, "is_polar": false, "nearest_neighbours_Å": {"Te–O": 1.85, "Co–O": 2.07, "Ca–O": 2.2}, "neighbours": {"Ca": "6 O (4 at 2.20 and 2 at 2.33 Å) [CaO₆ octahedron, angles 83 to 97°]", "Co": "6 O (4 at 2.07 and 2 at 2.25 Å) [CoO₆ octahedron]", "Te": "6 O (2 at 1.85, 2 at 2.01 and 2 at 2.02 Å) [TeO₆ octahedron, angles 76 to 101°]", "O1": "2 Te at 2.01 Å (104° apart) and 1 Ca at 2.33 Å", "O2": "2 Te at 2.02 Å (99° apart) and 1 Co at 2.25 Å", "O3": "1 Te at 1.85 Å, 1 Co at 2.07 Å and 1 Ca at 2.20 Å"}, "shortest_distances_of_other_pairs_Å": {"Ca–Co": 3.12}, "lowest_mixture_of_other_formulas": [{"formula": "CaTeO4", "space_group": "Pbcn", "share_of_atoms": 0.5, "formation_energy_eV_per_atom": -2.062, "structure_is_from": "the Materials Project"}, {"formula": "CoTeO4", "space_group": "P2_1/c", "share_of_atoms": 0.5, "formation_energy_eV_per_atom": -1.258, "structure_is_from": "the Materials Project"}], "energy_above_that_mixture_meV_per_atom": 109}, "structure": {"cell": {"a": 6.622, "b": 7.125, "c": 6.241}, "sites": [["Ca", "2a", 0, 0, 0], ["Co", "2d", 0, 0, 0.5], ["Te", "4l", 0, 0.5, 0.2549], ["O", "4i", 0, 0.3264, 0], ["O", "4j", 0, 0.3153, 0.5], ["O", "8o", 0.2202, 0, 0.2642]], "relaxed_in": "r²SCAN+U (U = 2.3 eV on Co)", "before_relaxation": {"source": "a calculated one from the Alexandria database", "space_group": "Cmmm", "cell": {"a": 6.671, "b": 7.237, "c": 6.322}, "sites": [["Ca", "2a", 0, 0, 0], ["Co", "2d", 0, 0, 0.5], ["Te", "4l", 0, 0.5, 0.2553], ["O", "4i", 0, 0.3265, 0], ["O", "4j", 0, 0.3149, 0.5], ["O", "8o", 0.2177, 0, 0.2651]]}}, "notes_on_the_results": {"notes": ["Through its 6 O, Ca shares edges with 2 Co, and corners with 8 Te. Through its 6 O, Co shares edges with 2 Ca, and corners with 8 Te. Through its 6 O, Te shares edges with 2 Te, and corners with 4 Ca and 4 Co.", "Occupations of the d shells' natural orbitals, out of 1 for each spin, with U = 2.3 eV on Co: Co, majority 1.00 × 2, 0.99 × 3 and minority 0.99, 0.98, 0.12, 0.08, 0.04.", "The electrons with a U may settle in several states, and this is the lowest that a search found in this cell."]}, "run_times": {"relaxation_and_ground_state": ["The learned potential PET-OMat, first guess at the structure, which DFT may not use (12 atoms): 11 s on 4 vCPUs (AMD EPYC).", "Our DFT code, r²SCAN+U single point, 14 runs: from 8 s (12 atoms, 72 k-points, light settings) to 43 s (12 atoms, 256 k-points, spin-polarised) on 4 vCPUs (AMD EPYC), summing to 5.0 min.", "Our DFT code, r²SCAN+U single point (24 atoms, 128 k-points, spin-polarised): 35 s on 16 vCPUs (AMD EPYC).", "Our DFT code, r²SCAN+U search for the lowest filling of the orbitals, 2 runs (spin-polarised, light settings): 13 s (24 atoms, 12 k-points) and 23 s (12 atoms, 3×3×3 k-mesh) on 4 vCPUs (AMD EPYC).", "Our DFT code, r²SCAN+U relaxation (12 atoms, 128 k-points, spin-polarised, 6 steps): 12 s on 16 vCPUs (AMD EPYC).", "Our DFT code, r²SCAN+U single point with band energies, 3 runs (24 atoms, spin-polarised): from 13 s (24 k-points, bands at 14 k-points) to 47 s (128 k-points, bands at 102 k-points) on 16 vCPUs (AMD EPYC), summing to 94 s.", "Our DFT code, r²SCAN+U+SOC single point with band energies (24 atoms, 24 k-points, bands at 14 k-points): 2.4 min on 16 vCPUs (AMD EPYC).", "Together these used 99 vCPU-minutes."]}}